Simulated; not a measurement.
{"formula": "Ba2CaGa2P4", "space_group": "C2/m", "property": "Bader charges", "method": {"name": "r²SCAN+rVV10, with Bader's analysis of the density", "program": "our DFT code", "known_error": "In our tests on over 100 crystals, our DFT code's and VASP's mean charges of an element differed by 0.01 e in the median, and by about 0.3 e at most, in perchlorates, where our DFT code's match a calculation with all the electrons."}, "notes": ["Sites are numbered by element in the order of the structure's list, and are given only where an element's atoms differ by 0.05 e or more.", "A Bader charge is not an oxidation state: in a salt it's usually smaller, and in an alloy it also counts how the atoms share the space.", "Our own script averages the atoms' charges, and gives any maximum of the density on a bond between two like atoms of a non-metal or metalloid to those atoms."], "caution": "The crystal's structure or ground state is in some doubt; see the notes after the results.", "values": {"mean_charges_e": {"Ba": 1.35, "Ca": 1.43, "Ga": 0.77, "P": -1.41}, "charges_of_unlike_sites_e": {"P1": -1.31, "P2": -1.52}, "mean_basin_volumes_Å3": {"Ba": 27.5, "Ca": 13.4, "Ga": 15.0, "P": 31.0}}, "structure": {"cell": {"a": 15.546, "b": 4.024, "c": 7.554, "beta": 109.68}, "sites": [["Ba", "4i", 0.1253, 0, 0.549], ["Ca", "2a", 0, 0, 0], ["Ga", "4i", 0.3331, 0, 0.0229], ["P", "4i", 0.2109, 0, 0.1758], ["P", "4i", 0.4757, 0, 0.2511]], "relaxed_in": "r²SCAN+rVV10", "starting_structure": "a calculated one from the Alexandria database"}, "ground_state": {"method": "r²SCAN+rVV10", "program": "our DFT code", "energy_above_hull_meV_per_atom": 0, "magnetic_order": "none"}, "notes_on_the_results": {"notes": ["The remaining notes are on the crystal's structure and ground state.", "In r²SCAN+rVV10, a gap as narrow as this crystal's is often half the real one, or less."]}, "run_times": {"this_property": ["Our DFT code, r²SCAN+rVV10 single point with Bader charges (9 atoms, 200 k-points): 11 s on 16 vCPUs (AMD EPYC)."]}}